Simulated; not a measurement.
{"material": "Ni₃Sn₄ on 3C-SiC(110)", "family": "contacts to silicon carbide", "design": {"semiconductor": "3C-SiC", "face": "(110)", "contact": "Ni3Sn4"}, "name": "Ni₃Sn₄ on 3C-SiC(110)", "semiconductor": "3C-SiC", "semiconductor_face": "(110)", "contact": "Ni3Sn4", "contact_structure": "relaxed from COD 2106093", "contact_space_group": "C2/m", "spin": "none, so any magnetic order is left out", "terminating_element": null, "segregated_element": null, "method": "Periodic cells of alternating semiconductor and contact, each with two interfaces and its own orientation of the contact, which takes the strain. The learned potential PET-MAD chose each cell's endings and arrangement. Our DFT code then relaxed all but the semiconductor's middle in r²SCAN (PAW, 480 eV). A barrier joins r²SCAN's Fermi level to the bulk's HSE06 band edges through the electrostatic potential in that middle, with spin–orbit coupling in the valence edge. It and the interface energy are means of the cell's two interfaces. The interface energy is against the bulk semiconductor and the strained contact, whose strain energy is the learned potential's, at the chemical potentials given, which are in the middle of any range that is left free, and against the pure element for any added atoms. That with no reservoir has each cell at the potentials that favour it least, of those that the two crystals allow. A relaxation has settled once its forces are under 0.12 eV/Å and the next step promises under 0.03 eV, or once they are under 0.35 eV/Å and two steps have gained under 0.03 eV.", "check_against_measurements": {"summary": "This method failed its comparison with measurements on such contacts. Against 8 published barriers of cleanly laid or reacted contacts on bare 6H-SiC, it was 0.39 eV off (root mean square), and 0.18 eV too high on average. Seven more, on oxygen-covered 3C-SiC, were 0.71 eV too low. Over all 15, the difference between two contacts was 0.51 eV off, which is worse than the 0.41 eV of predicting none, and had the right sign in only 12 of 23 pairs that differ by 0.2 eV or more. Most compounds, and interface energies, are unchecked. The calculated gaps are 0.11 to 0.14 eV under the measured ones in Hara's thesis (Kyoto University). So these values are this method's, and aren't known to be a real contact's.", "properties": {}}, "notes": ["every interface is clean and at 0 K; the search lets the outer 3 to 4 Å of each crystal mix, which for a reactive metal can take up most or all of the contact, as that may be only 11 Å thick", "the search is short and can miss the lowest arrangement, and the barriers have no image lowering or band bending", "the k-mesh is shifted to leave out the zone's centre, so states at a band's very edge aren't sampled; a negative barrier means that the Fermi level lies in the band, and its size is rough", "VASP supplied the band edges' small steps from the k-mesh to the true extrema, and the spin–orbit shift"], "electron_barrier_eV": 0.75, "hole_barrier_eV": 1.47, "hse06_band_gap_eV": 2.22, "interface_energy_J_per_m2": 2.31, "interface_energy_with_no_reservoir_J_per_m2": 2.6, "values_are": "means over the cells", "cells_without_a_result": 0, "barrier_standard_error_eV": 0.19, "barrier_standard_error_is": "from the 0.27 eV by which such a contact's cells usually scatter", "chemical_potentials_against_the_elements_eV": {"Si": -0.36, "C": -0.36, "Ni": -0.29, "Sn": -0.21}, "cells": [{"contact_face": "(110)", "contact_strains_percent": [3.2, 0.3], "area_angstrom2": 67.0, "formula": "C71Ni23Si75Sn25", "electron_barrier_eV": 0.71, "hole_barrier_eV": 1.52, "interface_energy_J_per_m2": 2.31, "rough_electron_barriers_at_the_semiconductors_upper_and_lower_faces_from_the_field_in_its_middle_eV": [0.76, 0.65], "k_mesh": [6, 2, 1], "largest_force_eV_per_angstrom": 0.086, "relaxation_settled": true, "thickest_mixed_layer_angstrom": 0.2, "contact_atoms": 48, "contact_atoms_over_3.6_angstrom_from_the_semiconductors": 28, "structure_from_the_learned_potential": {"lattice_angstrom": [[3.079, 4.354, 0.0], [-9.236, 8.707, 0.0], [-2.522, 4.712, 35.64]], "species": ["Sn", "Sn", "Sn", "Sn", "Ni", "Sn", "Sn", "Ni", "Ni", "Sn", "Ni", "Ni", "Ni", "Si", "Sn", "Ni", "Si", "Si", "C", "Si", "Si", "Si", "C", "Si", "Si", "Si", "Si", "C", "C", "C", "C", "C", "C", "Si", "Si", "Si", "C", "C", "C", "Si", "Si", "Si", "C", "Si", "C", "Si", "C", "Si", "C", "Si", "C", "Si", "C", "Si", "C", "Si", "C", "Si", "C", "Si", "C", "Si", "C", "Si", "C", "Si", "C", "Si", "C", "Si", "C", "Si", "C", "Si", "C", "Si", "C", "Si", "C", "Si", "C", "Si", "C", "Si", "C", "Si", "C", "Si", "C", "Si", "C", "Si", "C", "Si", "C", "Si", "C", "Si", "C", "Si", "C", "Si", "C", "Si", "C", "Si", "C", "Si", "C", "Si", "C", "Si", "C", "Si", "C", "Si", "C", "Si", "C", "Si", "C", "Si", "Si", "Si", "C", "C", "C", "C", "C", "Si", "Si", "C", "Si", "Si", "C", "C", "Si", "Si", "Si", "C", "C", "Si", "C", "C", "C", "C", "Si", "C", "Si", "Si", "Si", "Si", "C", "C", "Si", "Si", "Si", "C", "Si", "C", "C", "Ni", "Ni", "Ni", "Sn", "Ni", "Sn", "Sn", "Sn", "Sn", "Ni", "Ni", "Sn", "Sn", "Ni", "Ni", "Sn", "Sn", "Ni", "Ni", "Sn", "Sn", "Sn", "Sn", "Ni", "Ni", "Sn", "Sn", "Ni", "Ni", "Sn", "Sn", "Ni", "Ni"], "cartesian_positions_angstrom": [[-6.889, 7.207, -14.225], [-0.539, 5.025, -13.982], [-3.372, 3.948, -13.782], [-6.672, 10.362, -13.408], [-4.649, 6.239, -13.006], [-3.929, 8.785, -12.869], [-0.487, 2.122, -12.224], [1.171, 4.086, -12.026], [-6.312, 7.961, -11.827], [-2.426, 6.287, -11.773], [0.133, 6.558, -11.788], [-4.5, 4.246, -11.518], [-7.392, 10.248, -10.894], [-5.232, 6.269, -10.746], [-5.85, 12.498, -10.691], [-4.542, 10.112, -10.614], [-2.8, 3.879, -10.134], [-3.126, 8.506, -10.051], [-1.546, 5.29, -9.976], [0.253, 4.6, -9.967], [-6.116, 8.815, -9.823], [-7.64, 10.896, -8.562], [-0.002, 3.208, -8.576], [-1.596, 2.033, -8.527], [-1.562, 6.448, -8.478], [-4.658, 6.62, -8.45], [-4.621, 10.938, -8.443], [-6.139, 12.01, -8.452], [-3.106, 3.179, -8.446], [-3.06, 7.602, -8.43], [-6.173, 7.705, -8.336], [-4.615, 5.442, -6.97], [-7.696, 9.836, -6.948], [-0.008, 4.292, -6.964], [-3.084, 4.321, -6.952], [0.012, 0.025, -6.952], [-1.549, 5.394, -6.934], [-4.596, 9.813, -6.918], [1.527, 5.408, -6.92], [-3.07, 8.718, -6.918], [-6.164, 8.773, -6.849], [-4.612, 10.904, -5.375], [-6.147, 7.628, -5.366], [-1.539, 6.51, -5.395], [-3.091, 3.257, -5.396], [-4.612, 6.534, -5.391], [-3.071, 7.616, -5.394], [-7.697, 10.902, -5.395], [-6.149, 11.986, -5.396], [-1.55, 2.163, -5.396], [-0.014, 3.255, -5.393], [-6.157, 8.708, -3.848], [-4.618, 9.796, -3.848], [-3.079, 4.354, -3.848], [-1.539, 5.442, -3.848], [-3.079, 8.708, -3.848], [-4.618, 5.442, -3.848], [-9.236, 8.708, -3.848], [-7.696, 9.796, -3.848], [0.0, 4.354, -3.848], [1.539, 5.442, -3.848], [-4.618, 10.884, -2.309], [-6.157, 7.619, -2.309], [-1.539, 6.531, -2.309], [-3.079, 3.265, -2.309], [-4.618, 6.531, -2.309], [-3.079, 7.619, -2.309], [-7.696, 10.884, -2.309], [-6.157, 11.973, -2.309], [-1.539, 2.177, -2.309], [0.0, 3.265, -2.309], [-6.157, 8.708, -0.77], [-4.618, 9.796, -0.77], [-3.079, 4.354, -0.77], [-1.539, 5.442, -0.77], [-3.079, 8.708, -0.77], [-4.618, 5.442, -0.77], [-9.236, 8.708, -0.77], [-7.696, 9.796, -0.77], [0.0, 4.354, -0.77], [1.539, 5.442, -0.77], [-4.618, 10.884, 0.77], [-6.157, 7.619, 0.77], [-1.539, 6.531, 0.77], [-3.079, 3.265, 0.77], [-4.618, 6.531, 0.77], [-3.079, 7.619, 0.77], [-7.696, 10.884, 0.77], [-6.157, 11.973, 0.77], [-1.539, 2.177, 0.77], [0.0, 3.265, 0.77], [-6.157, 8.708, 2.309], [-4.618, 9.796, 2.309], [-3.079, 4.354, 2.309], [-1.539, 5.442, 2.309], [-3.079, 8.708, 2.309], [-4.618, 5.442, 2.309], [-9.236, 8.708, 2.309], [-7.696, 9.796, 2.309], [0.0, 4.354, 2.309], [1.539, 5.442, 2.309], [-4.618, 10.884, 3.848], [-6.157, 7.619, 3.848], [-1.539, 6.531, 3.848], [-3.079, 3.265, 3.848], [-4.618, 6.531, 3.848], [-3.079, 7.619, 3.848], [-7.696, 10.884, 3.848], [-6.157, 11.973, 3.848], [-1.539, 2.177, 3.848], [0.0, 3.265, 3.848], [-6.157, 8.712, 5.386], [-4.615, 9.797, 5.388], [-3.079, 4.349, 5.392], [-1.541, 5.441, 5.396], [-3.079, 8.706, 5.387], [-4.619, 5.439, 5.384], [-9.235, 8.71, 5.39], [-7.695, 9.799, 5.388], [-0.001, 4.353, 5.392], [1.538, 5.443, 5.393], [-4.62, 6.528, 6.917], [-4.616, 10.892, 6.927], [1.539, 2.184, 6.932], [-6.154, 7.623, 6.924], [-0.003, 3.265, 6.93], [-3.079, 7.61, 6.927], [-3.081, 3.258, 6.933], [-6.156, 11.978, 6.931], [-1.539, 2.172, 6.943], [-1.539, 6.521, 6.949], [-4.618, 5.431, 8.451], [-3.077, 8.701, 8.455], [-6.158, 8.729, 8.455], [-7.696, 9.806, 8.469], [-4.611, 9.804, 8.469], [-3.076, 4.34, 8.471], [0.0, 0.012, 8.475], [-0.002, 4.344, 8.48], [1.533, 5.44, 8.49], [-1.541, 5.43, 8.504], [-4.628, 6.534, 9.968], [-6.157, 7.628, 9.989], [-3.064, 7.563, 10.003], [-0.008, 3.25, 10.005], [-6.158, 11.986, 10.014], [-4.62, 10.922, 10.016], [-3.081, 3.244, 10.019], [1.536, 2.182, 10.034], [-1.536, 2.155, 10.063], [-1.524, 6.49, 10.087], [-3.095, 8.762, 11.393], [-4.617, 9.769, 11.433], [-4.646, 5.435, 11.469], [-6.163, 8.785, 11.49], [-3.119, 4.37, 11.521], [-0.023, 0.032, 11.562], [-7.709, 9.811, 11.588], [0.002, 4.305, 11.592], [-1.522, 5.41, 11.661], [1.519, 5.449, 11.662], [1.465, 2.781, 12.759], [-0.47, 6.96, 13.003], [-0.99, 2.374, 13.068], [-5.35, 6.717, 13.134], [-4.329, 9.057, 13.282], [-5.496, 11.292, 13.899], [-2.096, 4.552, 14.012], [-2.294, 7.968, 14.444], [0.928, 1.342, 14.649], [-0.142, 3.578, 15.252], [-3.276, 10.256, 15.31], [0.854, 5.987, 15.32], [-5.324, 8.398, 15.661], [-1.665, 5.99, 16.005], [-7.803, 8.078, 16.094], [2.032, 3.542, 16.741], [-4.124, 5.729, 16.771], [-0.087, 1.657, 17.006], [-3.052, 8.194, 16.997], [-1.255, 3.967, 17.679], [-4.262, 10.448, 17.763], [-0.943, 7.195, 18.283], [-7.149, 9.35, 18.255], [-5.215, 5.087, 19.152], [0.876, 2.946, 19.013], [-4.128, 7.526, 19.339], [1.861, 5.404, 19.238], [-6.643, 7.336, 19.864], [-0.601, 5.226, 19.903], [-6.083, 11.538, 20.359], [-3.024, 4.986, 20.745], [-8.159, 9.638, 20.651], [-1.942, 7.463, 20.925]]}, "structure_relaxed_in_r2scan": {"lattice_angstrom": [[3.079, 4.354, 0.0], [-9.236, 8.707, 0.0], [-2.522, 4.679, 35.653]], "species": ["Sn", "Sn", "Sn", "Sn", "Ni", "Sn", "Sn", "Ni", "Ni", "Sn", "Ni", "Ni", "Ni", "Si", "Sn", "Ni", "Si", "Si", "C", "Si", "Si", "Si", "C", "Si", "Si", "Si", "Si", "C", "C", "C", "C", "C", "C", "Si", "Si", "Si", "C", "C", "C", "Si", "Si", "Si", "C", "Si", "C", "Si", "C", "Si", "C", "Si", "C", "Si", "C", "Si", "C", "Si", "C", "Si", "C", "Si", "C", "Si", "C", "Si", "C", "Si", "C", "Si", "C", "Si", "C", "Si", "C", "Si", "C", "Si", "C", "Si", "C", "Si", "C", "Si", "C", "Si", "C", "Si", "C", "Si", "C", "Si", "C", "Si", "C", "Si", "C", "Si", "C", "Si", "C", "Si", "C", "Si", "C", "Si", "C", "Si", "C", "Si", "C", "Si", "C", "Si", "C", "Si", "C", "Si", "C", "Si", "C", "Si", "C", "Si", "Si", "Si", "C", "C", "C", "C", "C", "Si", "Si", "C", "Si", "Si", "C", "C", "Si", "Si", "Si", "C", "C", "Si", "C", "C", "C", "C", "Si", "C", "Si", "Si", "Si", "Si", "C", "C", "Si", "Si", "Si", "C", "Si", "C", "C", "Ni", "Ni", "Ni", "Sn", "Ni", "Sn", "Sn", "Sn", "Sn", "Ni", "Ni", "Sn", "Sn", "Ni", "Ni", "Sn", "Sn", "Ni", "Ni", "Sn", "Sn", "Sn", "Sn", "Ni", "Ni", "Sn", "Sn", "Ni", "Ni", "Sn", "Sn", "Ni", "Ni"], "cartesian_positions_angstrom": [[-6.949, 7.194, -14.195], [-0.544, 5.002, -13.962], [-3.35, 3.962, -13.784], [-6.675, 10.357, -13.379], [-4.664, 6.244, -13.01], [-3.894, 8.781, -12.845], [-0.46, 2.102, -12.205], [1.171, 4.092, -12.037], [-6.297, 7.966, -11.83], [-2.428, 6.297, -11.745], [0.146, 6.542, -11.82], [-4.474, 4.251, -11.526], [-7.396, 10.245, -10.885], [-5.221, 6.261, -10.744], [-5.862, 12.482, -10.681], [-4.519, 10.109, -10.592], [-2.8, 3.878, -10.138], [-3.087, 8.508, -10.037], [-1.557, 5.283, -9.962], [0.244, 4.589, -9.958], [-6.122, 8.825, -9.812], [-7.642, 10.886, -8.57], [-0.004, 3.198, -8.578], [-1.6, 2.029, -8.511], [-1.564, 6.448, -8.471], [-4.652, 6.632, -8.452], [-4.62, 10.94, -8.44], [-6.138, 11.999, -8.447], [-3.111, 3.176, -8.452], [-3.05, 7.609, -8.419], [-6.176, 7.709, -8.341], [-4.616, 5.448, -6.964], [-7.698, 9.836, -6.943], [-0.009, 4.289, -6.962], [-3.088, 4.324, -6.955], [0.015, 0.021, -6.945], [-1.548, 5.392, -6.929], [-4.596, 9.814, -6.914], [1.53, 5.404, -6.91], [-3.07, 8.724, -6.911], [-6.166, 8.773, -6.848], [-4.612, 10.904, -5.377], [-6.149, 7.629, -5.366], [-1.54, 6.512, -5.396], [-3.092, 3.257, -5.397], [-4.612, 6.538, -5.394], [-3.071, 7.618, -5.389], [-7.698, 10.901, -5.397], [-6.15, 11.984, -5.392], [-1.551, 2.165, -5.392], [-0.012, 3.254, -5.392], [-6.157, 8.708, -3.848], [-4.618, 9.796, -3.848], [-3.079, 4.354, -3.848], [-1.539, 5.442, -3.848], [-3.079, 8.708, -3.848], [-4.618, 5.442, -3.848], [-9.236, 8.708, -3.848], [-7.696, 9.796, -3.848], [0.0, 4.354, -3.848], [1.539, 5.442, -3.848], [-4.618, 10.884, -2.309], [-6.157, 7.619, -2.309], [-1.539, 6.531, -2.309], [-3.079, 3.265, -2.309], [-4.618, 6.531, -2.309], [-3.079, 7.619, -2.309], [-7.696, 10.884, -2.309], [-6.157, 11.973, -2.309], [-1.539, 2.177, -2.309], [0.0, 3.265, -2.309], [-6.157, 8.708, -0.77], [-4.618, 9.796, -0.77], [-3.079, 4.354, -0.77], [-1.539, 5.442, -0.77], [-3.079, 8.708, -0.77], [-4.618, 5.442, -0.77], [-9.236, 8.708, -0.77], [-7.696, 9.796, -0.77], [0.0, 4.354, -0.77], [1.539, 5.442, -0.77], [-4.618, 10.884, 0.77], [-6.157, 7.619, 0.77], [-1.539, 6.531, 0.77], [-3.079, 3.265, 0.77], [-4.618, 6.531, 0.77], [-3.079, 7.619, 0.77], [-7.696, 10.884, 0.77], [-6.157, 11.973, 0.77], [-1.539, 2.177, 0.77], [0.0, 3.265, 0.77], [-6.157, 8.708, 2.309], [-4.618, 9.796, 2.309], [-3.079, 4.354, 2.309], [-1.539, 5.442, 2.309], [-3.079, 8.708, 2.309], [-4.618, 5.442, 2.309], [-9.236, 8.708, 2.309], [-7.696, 9.796, 2.309], [0.0, 4.354, 2.309], [1.539, 5.442, 2.309], [-4.618, 10.884, 3.848], [-6.157, 7.619, 3.848], [-1.539, 6.531, 3.848], [-3.079, 3.265, 3.848], [-4.618, 6.531, 3.848], [-3.079, 7.619, 3.848], [-7.696, 10.884, 3.848], [-6.157, 11.973, 3.848], [-1.539, 2.177, 3.848], [0.0, 3.265, 3.848], [-6.157, 8.711, 5.386], [-4.617, 9.798, 5.388], [-3.079, 4.352, 5.39], [-1.542, 5.445, 5.397], [-3.08, 8.707, 5.388], [-4.619, 5.44, 5.384], [-9.236, 8.71, 5.388], [-7.696, 9.798, 5.385], [-0.003, 4.354, 5.388], [1.537, 5.443, 5.39], [-4.622, 6.529, 6.919], [-4.617, 10.892, 6.927], [1.537, 2.185, 6.924], [-6.155, 7.624, 6.925], [-0.004, 3.269, 6.922], [-3.083, 7.614, 6.931], [-3.082, 3.263, 6.929], [-6.157, 11.979, 6.927], [-1.541, 2.177, 6.936], [-1.541, 6.527, 6.949], [-4.622, 5.436, 8.453], [-3.08, 8.706, 8.464], [-6.156, 8.733, 8.456], [-7.696, 9.807, 8.459], [-4.612, 9.812, 8.472], [-3.078, 4.345, 8.47], [-0.004, 0.017, 8.465], [-0.006, 4.349, 8.47], [1.53, 5.446, 8.481], [-1.544, 5.435, 8.5], [-4.63, 6.537, 9.972], [-6.156, 7.641, 9.992], [-3.069, 7.566, 10.007], [-0.006, 3.257, 9.985], [-6.162, 11.992, 10.001], [-4.622, 10.936, 10.01], [-3.087, 3.246, 10.006], [1.531, 2.186, 10.017], [-1.539, 2.166, 10.05], [-1.526, 6.491, 10.088], [-3.105, 8.761, 11.409], [-4.61, 9.796, 11.429], [-4.653, 5.437, 11.469], [-6.15, 8.807, 11.495], [-3.133, 4.344, 11.529], [-0.03, 0.034, 11.544], [-7.715, 9.821, 11.566], [0.021, 4.282, 11.59], [-1.517, 5.385, 11.643], [1.528, 5.454, 11.632], [1.455, 2.728, 12.78], [-0.444, 7.034, 13.117], [-0.979, 2.383, 13.042], [-5.331, 6.681, 13.161], [-4.392, 9.031, 13.278], [-5.5, 11.292, 13.897], [-2.03, 4.633, 13.959], [-2.334, 7.989, 14.437], [0.938, 1.302, 14.671], [-0.156, 3.57, 15.258], [-3.292, 10.28, 15.336], [0.884, 5.972, 15.253], [-5.326, 8.403, 15.684], [-1.651, 6.008, 16.005], [-7.813, 8.04, 16.139], [2.008, 3.538, 16.758], [-4.117, 5.723, 16.773], [-0.071, 1.641, 17.014], [-3.016, 8.182, 16.997], [-1.274, 3.956, 17.653], [-4.263, 10.407, 17.791], [-0.915, 7.185, 18.301], [-7.148, 9.358, 18.26], [-5.24, 5.074, 19.196], [0.833, 2.952, 19.06], [-4.103, 7.495, 19.323], [1.872, 5.386, 19.255], [-6.64, 7.316, 19.871], [-0.596, 5.183, 19.912], [-6.085, 11.53, 20.382], [-3.033, 4.964, 20.781], [-8.114, 9.593, 20.659], [-1.898, 7.408, 20.902]]}}, {"contact_face": "(110)", "contact_strains_percent": [5.8, -2.1], "area_angstrom2": 67.0, "formula": "C67Ni28Si69Sn31", "electron_barrier_eV": 0.8, "hole_barrier_eV": 1.42, "interface_energy_J_per_m2": 2.32, "k_mesh": [4, 4, 1], "largest_force_eV_per_angstrom": 0.103, "relaxation_settled": true, "thickest_mixed_layer_angstrom": 0.0, "contact_atoms": 59, "contact_atoms_over_3.6_angstrom_from_the_semiconductors": 39, "structure_from_the_learned_potential": {"lattice_angstrom": [[-6.157, -4.354, 0.0], [3.079, -8.707, 0.0], [0.003, -3.205, 36.832]], "species": ["Sn", "Sn", "Ni", "Ni", "Sn", "Sn", "Sn", "Sn", "Ni", "Ni", "Sn", "Ni", "Ni", "Ni", "Ni", "Sn", "Si", "Si", "Si", "C", "C", "Si", "Si", "Si", "C", "Si", "C", "Si", "C", "C", "Si", "C", "C", "Si", "C", "C", "Si", "C", "Si", "Si", "C", "Si", "Si", "C", "Si", "C", "Si", "C", "Si", "C", "Si", "C", "Si", "C", "Si", "C", "Si", "C", "Si", "C", "Si", "C", "Si", "C", "Si", "C", "Si", "C", "Si", "C", "Si", "C", "Si", "C", "Si", "C", "Si", "C", "Si", "C", "Si", "C", "Si", "C", "Si", "C", "Si", "C", "Si", "C", "Si", "C", "Si", "C", "Si", "C", "Si", "C", "Si", "C", "Si", "C", "Si", "C", "Si", "C", "Si", "C", "Si", "C", "Si", "C", "Si", "C", "Si", "C", "Si", "C", "Si", "C", "Si", "C", "Si", "Si", "Si", "Si", "C", "C", "Si", "C", "C", "C", "C", "C", "C", "Si", "C", "Si", "Si", "Si", "C", "Si", "Si", "C", "Si", "Si", "C", "C", "Si", "Si", "C", "C", "Ni", "Ni", "Ni", "Ni", "Sn", "Sn", "Sn", "Sn", "Sn", "Ni", "Ni", "Sn", "Sn", "Ni", "Ni", "Sn", "Sn", "Ni", "Ni", "Sn", "Sn", "Sn", "Sn", "Ni", "Ni", "Sn", "Sn", "Ni", "Ni", "Sn", "Sn", "Ni", "Ni", "Sn", "Sn", "Sn", "Sn", "Ni", "Ni", "Sn", "Sn", "Ni", "Ni"], "cartesian_positions_angstrom": [[-3.067, -6.181, -14.392], [1.448, -8.367, -14.04], [-5.644, -5.672, -14.055], [-1.044, -7.676, -13.962], [-1.55, -2.884, -13.226], [-3.115, -9.175, -13.069], [-1.851, -12.172, -12.755], [-0.116, -5.823, -12.33], [-2.586, -4.964, -12.131], [-0.694, -0.797, -11.895], [-4.621, -6.473, -11.735], [-2.184, -10.375, -11.115], [-1.551, -7.509, -10.94], [1.543, -7.191, -10.712], [-1.485, -2.995, -10.683], [0.14, -9.307, -10.618], [-3.146, -4.292, -10.047], [0.033, -4.399, -9.97], [-3.09, -12.972, -9.942], [-1.576, -11.901, -9.932], [-4.622, -7.677, -9.914], [-3.07, -8.689, -9.882], [-1.581, -6.582, -8.621], [1.56, -6.532, -8.527], [-3.092, -5.422, -8.514], [-1.529, -2.196, -8.492], [-0.028, -5.488, -8.474], [-4.629, -6.51, -8.45], [-0.004, -1.073, -8.447], [0.02, -9.846, -8.431], [-1.529, -10.865, -8.406], [-3.073, -9.781, -8.372], [-1.543, -7.61, -6.982], [0.006, -8.701, -6.975], [1.541, -7.614, -6.954], [-1.528, -3.287, -6.939], [-3.077, -4.357, -6.938], [-4.63, -7.612, -6.918], [-0.003, -4.374, -6.927], [-3.08, -13.053, -6.911], [-4.617, -3.276, -6.893], [-3.083, -8.683, -6.885], [-1.536, -6.535, -5.413], [-3.078, -9.795, -5.37], [-1.544, -2.177, -5.398], [-3.078, -5.447, -5.396], [1.542, -6.533, -5.397], [0.0, -9.784, -5.4], [-4.625, -6.526, -5.381], [0.003, -5.449, -5.388], [-1.533, -10.879, -5.378], [-0.007, -1.089, -5.381], [0.0, -4.354, -3.848], [-1.539, -7.619, -3.848], [0.0, 0.0, -3.848], [-1.539, -3.265, -3.848], [-3.079, -8.708, -3.848], [1.539, -7.619, -3.848], [-3.079, -4.354, -3.848], [-4.618, -7.619, -3.848], [0.0, -8.708, -3.848], [-1.539, -11.973, -3.848], [-4.618, -6.531, -2.309], [0.0, -5.442, -2.309], [-1.539, -10.884, -2.309], [0.0, -1.088, -2.309], [-1.539, -6.531, -2.309], [-3.079, -9.796, -2.309], [-1.539, -2.177, -2.309], [-3.079, -5.442, -2.309], [1.539, -6.531, -2.309], [0.0, -9.796, -2.309], [-3.079, -4.354, -0.77], [-4.618, -7.619, -0.77], [0.0, -8.708, -0.77], [-1.539, -11.973, -0.77], [0.0, -4.354, -0.77], [-1.539, -7.619, -0.77], [0.0, 0.0, -0.77], [-1.539, -3.265, -0.77], [-3.079, -8.708, -0.77], [1.539, -7.619, -0.77], [-1.539, -2.177, 0.77], [-3.079, -5.442, 0.77], [1.539, -6.531, 0.77], [0.0, -9.796, 0.77], [-4.618, -6.531, 0.77], [0.0, -5.442, 0.77], [-1.539, -10.884, 0.77], [0.0, -1.088, 0.77], [-1.539, -6.531, 0.77], [-3.079, -9.796, 0.77], [0.0, 0.0, 2.309], [-1.539, -3.265, 2.309], [-3.079, -8.708, 2.309], [1.539, -7.619, 2.309], [-3.079, -4.354, 2.309], [-4.618, -7.619, 2.309], [0.0, -8.708, 2.309], [-4.618, -3.265, 2.309], [0.0, -4.354, 2.309], [-1.539, -7.619, 2.309], [-1.539, -10.884, 3.848], [0.0, -1.088, 3.848], [-1.539, -6.531, 3.848], [-3.079, -9.796, 3.848], [-1.539, -2.177, 3.848], [-3.079, -5.442, 3.848], [1.539, -6.531, 3.848], [0.0, -9.796, 3.848], [-4.618, -6.531, 3.848], [0.0, -5.442, 3.848], [0.0, -8.709, 5.393], [-4.618, -3.267, 5.392], [-0.002, -4.353, 5.391], [-1.539, -7.62, 5.389], [0.0, -0.002, 5.387], [-1.54, -3.264, 5.395], [-3.076, -8.709, 5.391], [1.539, -7.62, 5.38], [-3.078, -4.356, 5.399], [-4.616, -7.622, 5.385], [1.531, -6.521, 6.907], [-4.613, -6.536, 6.925], [-1.543, -6.529, 6.931], [-1.53, -10.887, 6.936], [-0.01, -5.438, 6.929], [0.005, -1.091, 6.924], [-1.54, -2.18, 6.942], [-3.073, -9.802, 6.933], [0.003, -9.799, 6.938], [-3.08, -5.441, 6.944], [1.53, -7.636, 8.422], [-4.615, -7.663, 8.445], [-1.532, -7.628, 8.469], [-3.07, -13.036, 8.459], [-1.52, -11.973, 8.489], [-3.064, -8.713, 8.483], [-0.012, -8.709, 8.489], [-0.001, -4.357, 8.495], [-1.562, -3.283, 8.504], [-3.085, -4.375, 8.531], [1.54, -6.496, 9.883], [-0.026, -1.111, 9.879], [-4.65, -6.532, 9.935], [-1.568, -2.096, 9.967], [-3.055, -9.879, 9.968], [-3.076, -5.528, 9.967], [-1.486, -6.491, 9.999], [-1.501, -10.87, 10.026], [0.06, -5.416, 10.025], [-0.034, -9.713, 10.096], [0.437, -4.089, 11.509], [-0.852, -8.269, 11.512], [-3.172, -6.303, 11.753], [0.237, -1.519, 11.778], [1.665, -8.295, 11.817], [-3.31, -8.978, 11.979], [-4.477, -3.796, 12.279], [-1.658, -3.178, 12.483], [-0.52, -6.018, 12.9], [-2.403, -7.52, 13.802], [-1.051, -1.032, 13.894], [-4.939, -6.877, 13.86], [-0.49, -9.208, 13.982], [1.559, -5.049, 14.252], [-3.168, -2.93, 14.454], [2.023, -7.422, 15.078], [-2.642, -5.282, 15.203], [-5.174, -4.681, 15.34], [-0.534, -6.855, 15.399], [-1.192, -2.085, 16.172], [-2.756, -8.613, 16.125], [0.252, -4.645, 16.576], [-1.349, -11.192, 16.668], [-1.962, -6.375, 17.485], [2.683, -8.522, 17.49], [0.17, -7.926, 17.642], [-4.49, -5.749, 17.674], [0.569, -10.361, 18.295], [-4.085, -8.195, 18.267], [-3.647, -10.624, 18.919], [-2.117, -4.098, 18.901], [-4.63, -3.471, 19.126], [-0.018, -5.658, 19.062], [-0.629, -0.829, 19.964], [-2.18, -7.371, 19.876], [0.726, -3.426, 20.431], [-0.709, -9.934, 20.448], [-1.409, -5.138, 21.203], [-2.94, -11.682, 21.253], [0.656, -6.755, 21.392], [-3.924, -4.5, 21.482], [1.146, -9.094, 22.214], [-3.453, -6.938, 22.081]]}, "structure_relaxed_in_r2scan": {"lattice_angstrom": [[-6.157, -4.354, 0.0], [3.079, -8.707, 0.0], [0.01, -3.141, 36.892]], "species": ["Sn", "Sn", "Ni", "Ni", "Sn", "Sn", "Sn", "Sn", "Ni", "Ni", "Sn", "Ni", "Ni", "Ni", "Ni", "Sn", "Si", "Si", "Si", "C", "C", "Si", "Si", "Si", "C", "Si", "C", "Si", "C", "C", "Si", "C", "C", "Si", "C", "C", "Si", "C", "Si", "Si", "C", "Si", "Si", "C", "Si", "C", "Si", "C", "Si", "C", "Si", "C", "Si", "C", "Si", "C", "Si", "C", "Si", "C", "Si", "C", "Si", "C", "Si", "C", "Si", "C", "Si", "C", "Si", "C", "Si", "C", "Si", "C", "Si", "C", "Si", "C", "Si", "C", "Si", "C", "Si", "C", "Si", "C", "Si", "C", "Si", "C", "Si", "C", "Si", "C", "Si", "C", "Si", "C", "Si", "C", "Si", "C", "Si", "C", "Si", "C", "Si", "C", "Si", "C", "Si", "C", "Si", "C", "Si", "C", "Si", "C", "Si", "C", "Si", "Si", "Si", "Si", "C", "C", "Si", "C", "C", "C", "C", "C", "C", "Si", "C", "Si", "Si", "Si", "C", "Si", "Si", "C", "Si", "Si", "C", "C", "Si", "Si", "C", "C", "Ni", "Ni", "Ni", "Ni", "Sn", "Sn", "Sn", "Sn", "Sn", "Ni", "Ni", "Sn", "Sn", "Ni", "Ni", "Sn", "Sn", "Ni", "Ni", "Sn", "Sn", "Sn", "Sn", "Ni", "Ni", "Sn", "Sn", "Ni", "Ni", "Sn", "Sn", "Ni", "Ni", "Sn", "Sn", "Sn", "Sn", "Ni", "Ni", "Sn", "Sn", "Ni", "Ni"], "cartesian_positions_angstrom": [[-3.118, -6.268, -14.343], [1.409, -8.446, -14.064], [-5.67, -5.723, -14.081], [-1.066, -7.742, -14.01], [-1.562, -2.916, -13.25], [-3.123, -9.325, -13.171], [-1.909, -12.199, -12.852], [-0.129, -5.869, -12.384], [-2.592, -4.987, -12.147], [-0.765, -0.809, -11.887], [-4.678, -6.388, -11.68], [-2.189, -10.413, -11.18], [-1.575, -7.435, -10.882], [1.517, -7.12, -10.686], [-1.442, -3.044, -10.675], [0.091, -9.268, -10.598], [-3.164, -4.3, -10.048], [0.107, -4.488, -10.009], [-3.088, -12.951, -9.962], [-1.566, -11.869, -9.919], [-4.592, -7.695, -9.934], [-3.044, -8.754, -9.903], [-1.573, -6.57, -8.592], [1.579, -6.528, -8.499], [-3.092, -5.42, -8.513], [-1.526, -2.188, -8.502], [-0.013, -5.488, -8.458], [-4.625, -6.516, -8.459], [0.001, -1.067, -8.462], [0.025, -9.84, -8.425], [-1.525, -10.857, -8.389], [-3.057, -9.774, -8.346], [-1.54, -7.607, -6.969], [0.01, -8.694, -6.962], [1.55, -7.618, -6.944], [-1.529, -3.282, -6.947], [-3.076, -4.355, -6.938], [-4.626, -7.607, -6.919], [-0.003, -4.365, -6.926], [-3.074, -13.058, -6.91], [-4.613, -3.274, -6.886], [-3.077, -8.679, -6.874], [-1.533, -6.529, -5.407], [-3.077, -9.793, -5.366], [-1.543, -2.176, -5.4], [-3.074, -5.446, -5.397], [1.543, -6.529, -5.393], [0.002, -9.784, -5.399], [-4.623, -6.525, -5.381], [0.006, -5.444, -5.388], [-1.533, -10.878, -5.374], [-0.005, -1.09, -5.381], [0.0, -4.354, -3.848], [-1.539, -7.619, -3.848], [0.0, 0.0, -3.848], [-1.539, -3.265, -3.848], [-3.079, -8.708, -3.848], [1.539, -7.619, -3.848], [-3.079, -4.354, -3.848], [-4.618, -7.619, -3.848], [0.0, -8.708, -3.848], [-1.539, -11.973, -3.848], [-4.618, -6.531, -2.309], [0.0, -5.442, -2.309], [-1.539, -10.884, -2.309], [0.0, -1.088, -2.309], [-1.539, -6.531, -2.309], [-3.079, -9.796, -2.309], [-1.539, -2.177, -2.309], [-3.079, -5.442, -2.309], [1.539, -6.531, -2.309], [0.0, -9.796, -2.309], [-3.079, -4.354, -0.77], [-4.618, -7.619, -0.77], [0.0, -8.708, -0.77], [-1.539, -11.973, -0.77], [0.0, -4.354, -0.77], [-1.539, -7.619, -0.77], [0.0, 0.0, -0.77], [-1.539, -3.265, -0.77], [-3.079, -8.708, -0.77], [1.539, -7.619, -0.77], [-1.539, -2.177, 0.77], [-3.079, -5.442, 0.77], [1.539, -6.531, 0.77], [0.0, -9.796, 0.77], [-4.618, -6.531, 0.77], [0.0, -5.442, 0.77], [-1.539, -10.884, 0.77], [0.0, -1.088, 0.77], [-1.539, -6.531, 0.77], [-3.079, -9.796, 0.77], [0.0, 0.0, 2.309], [-1.539, -3.265, 2.309], [-3.079, -8.708, 2.309], [1.539, -7.619, 2.309], [-3.079, -4.354, 2.309], [-4.618, -7.619, 2.309], [0.0, -8.708, 2.309], [-4.618, -3.265, 2.309], [0.0, -4.354, 2.309], [-1.539, -7.619, 2.309], [-1.539, -10.884, 3.848], [0.0, -1.088, 3.848], [-1.539, -6.531, 3.848], [-3.079, -9.796, 3.848], [-1.539, -2.177, 3.848], [-3.079, -5.442, 3.848], [1.539, -6.531, 3.848], [0.0, -9.796, 3.848], [-4.618, -6.531, 3.848], [0.0, -5.442, 3.848], [-0.002, -8.709, 5.39], [-4.62, -3.267, 5.394], [-0.004, -4.352, 5.387], [-1.542, -7.621, 5.388], [-0.001, -0.003, 5.387], [-1.541, -3.264, 5.395], [-3.078, -8.71, 5.389], [1.537, -7.621, 5.38], [-3.081, -4.355, 5.396], [-4.618, -7.622, 5.384], [1.526, -6.522, 6.905], [-4.616, -6.533, 6.919], [-1.549, -6.526, 6.924], [-1.533, -10.887, 6.936], [-0.016, -5.438, 6.924], [0.004, -1.088, 6.929], [-1.541, -2.176, 6.938], [-3.077, -9.804, 6.932], [0.001, -9.8, 6.935], [-3.085, -5.441, 6.942], [1.528, -7.63, 8.421], [-4.617, -7.662, 8.434], [-1.535, -7.628, 8.458], [-3.072, -13.034, 8.46], [-1.523, -11.969, 8.492], [-3.068, -8.712, 8.473], [-0.011, -8.706, 8.477], [-0.003, -4.357, 8.484], [-1.564, -3.286, 8.496], [-3.091, -4.378, 8.521], [1.535, -6.497, 9.889], [-0.032, -1.119, 9.878], [-4.663, -6.541, 9.92], [-1.573, -2.099, 9.952], [-3.065, -9.876, 9.973], [-3.079, -5.538, 9.962], [-1.487, -6.496, 9.99], [-1.502, -10.86, 10.035], [0.056, -5.417, 10.013], [-0.028, -9.708, 10.082], [0.451, -4.092, 11.504], [-0.859, -8.252, 11.526], [-3.173, -6.341, 11.737], [0.281, -1.474, 11.796], [1.664, -8.314, 11.814], [-3.311, -8.989, 11.983], [-4.429, -3.782, 12.247], [-1.623, -3.172, 12.491], [-0.507, -5.993, 12.907], [-2.369, -7.548, 13.799], [-1.036, -1.068, 13.928], [-4.904, -6.871, 13.863], [-0.453, -9.214, 13.964], [1.558, -5.05, 14.272], [-3.139, -2.937, 14.458], [2.025, -7.43, 15.072], [-2.618, -5.291, 15.204], [-5.12, -4.617, 15.291], [-0.508, -6.809, 15.413], [-1.182, -2.107, 16.195], [-2.752, -8.61, 16.125], [0.262, -4.622, 16.588], [-1.359, -11.173, 16.665], [-1.987, -6.429, 17.508], [2.661, -8.566, 17.477], [0.165, -7.911, 17.659], [-4.491, -5.738, 17.692], [0.556, -10.359, 18.313], [-4.085, -8.188, 18.285], [-3.652, -10.623, 18.935], [-2.126, -4.108, 18.908], [-4.635, -3.434, 19.115], [-0.004, -5.614, 19.058], [-0.631, -0.851, 19.97], [-2.176, -7.398, 19.894], [0.716, -3.401, 20.446], [-0.736, -9.926, 20.479], [-1.432, -5.168, 21.22], [-2.96, -11.703, 21.265], [0.638, -6.753, 21.406], [-3.926, -4.505, 21.451], [1.129, -9.1, 22.218], [-3.469, -6.943, 22.08]]}}], "notes_on_the_results": {"notes": ["the search could add or remove atoms at the chemical potentials given, as if from a reservoir, and the interface energy includes what that gained; had the two crystals been their only source, with pure elements left over, the same cells would give 2.60 J/m², or less if those elements reacted in turn"]}, "run_times": ["structure search with the learned potential PET-MAD, 2 runs (194 to 195 atoms): 775 to 924 s each on 16 vCPUs (AMD EPYC).", "r²SCAN relaxation in our DFT code, 2 runs (194 to 195 atoms): 136 to 432 s each on 16 vCPUs (AMD EPYC).", "r²SCAN single point in our DFT code (194 atoms): 731 s on 16 vCPUs (AMD EPYC).", "r²SCAN single point in our DFT code (195 atoms): 380 s on 16 vCPUs (Intel Xeon)."]}